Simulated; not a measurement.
{"formula": "MgCdO2", "space_group": "Cm", "property": "point defect", "of": {"defect": "interstitial Cd"}, "method": {"name": "HSE06 supercell at one k-point, with the atoms held where r²SCAN left them after a search in PBEsol, and corrected for its size", "program": "VASP 6.6.1, with our DFT code for the band gap and the permittivities, and pydefect 0.10.1 for the correction"}, "notes": ["Charges from +2 to 0 were calculated, in a supercell of 72 atoms whose images lie 10.1 Å apart. There, at one mean-value k-point, away from Γ, VASP relaxed eight defect structures with PBEsol, and then, with r²SCAN, the best at each charge that the defect held. A relaxation stops, often at its first step in the second functional, once it is predicted to gain under 4 meV more in the first or 8 meV in the second, and that gain is counted. One that runs out of steps may have up to 50 meV left. The size correction (after Kumagai and Oba) uses a static permittivity of 7.3 to 8.1 by axis.", "Each charge's spin was chosen at a k-point that splits degenerate levels, and in PBEsol unless another came close there, so a higher one may be the true one. Only its likeliest places were calculated, so a lower one may have been missed. Only the nearest neighbours are listed, so longer bonds may be left out.", "The remaining notes are on the crystal's structure and ground state.", "The gap of an oxide of Zn, Cd, In or tetravalent Sn in r²SCAN is often half the real one."], "caution": "Some of these results are doubtful; see the notes after them.", "structure": {"cell": {"a": 11.229, "b": 3.363, "c": 5.952, "beta": 99.67}, "sites": [["Mg", "2a", 0, 0, 0], ["Mg", "2a", 0.2581, 0, 0.7583], ["Cd", "2a", 0.5074, 0, 0.5137], ["Cd", "2a", 0.7488, 0, 0.2342], ["O", "2a", 0.0811, 0, 0.7308], ["O", "2a", 0.3088, 0, 0.4593], ["O", "2a", 0.549, 0, 0.1668], ["O", "2a", 0.8222, 0, 0.9148]], "relaxed_in": "r²SCAN", "starting_structure": "a calculated one from the Alexandria database"}, "values": {"host_band_gap_eV": 2.42, "stable_charges": [2, 1, 0], "further_charges_may_be_stable": true, "transition_levels": [{"charges": "+2/+1", "above_valence_band_eV": null, "below_conduction_band_eV": null}, {"charges": "+1/0", "above_valence_band_eV": null, "below_conduction_band_eV": null}]}, "ground_state": {"method": "r²SCAN", "program": "our DFT code", "energy_above_hull_meV_per_atom": 121, "magnetic_order": "none"}, "notes_on_the_results": {"notes": ["VASP then ran HSE06 on three of the defect's structures and on the perfect cell, with the atoms held. Those are the states that were stable in r²SCAN or might become so, and the hybrid hasn't tested any other charge. The valence-band top is the perfect cell's highest level, moved by r²SCAN's step from its k-point to the true top, and the gap of 2.4 eV is HSE06's by our DFT code.", "A carrier that is widely spread in r²SCAN isn't shown to be localised in the hybrid. In so small a cell its exchange with itself and the size correction then make its level too deep, so that isn't settled.", "As the Fermi level rises through the gap, the defect's charge goes from +2 to +1, then 0. (+2/+1) isn't settled, and came out 2.16 eV above the valence-band top and 0.27 eV below the conduction-band bottom. (+1/0) isn't settled: at a charge of 0, a further electron may well be held like the one before it, but this method can't show by how much. It isn't known whether the defect can turn negative.", "Counting from the valence-band top, the study from r²SCAN's energies, in the same gap, has (+2/+1) not settled; (+1/0) not settled. Not all of that study's levels are settled.", "At a charge of +2, it has 4 O at 2.05 to 2.46 Å, and one Cd atom has moved 1.5 Å away from it. At a charge of +1, with one unpaired electron and 81% of the atoms' spin on four O and two Cd, it has 4 O at 2.11 to 2.43 Å, and one Cd atom has moved 1.3 Å away from it.", "At a charge of +1 the structure wasn't relaxed in the hybrid, and may spread the electron too far in so polar a crystal, so its level may be deeper.", "These further numbers aren't settled. By HSE06's own states, at +2, +1 and 0, (+1/0) lies 0.18 eV inside the conduction band.", "HSE06 often makes so wide a gap too narrow, by a few tenths of an eV or, in the widest, by over 2 eV, so levels may lie further from one edge or both than is given, and one just inside the true gap may be missed.", "The remaining notes are on the crystal's structure and ground state.", "Another structure of this formula, one from OQMD in space group R-3m, lies 62 meV per atom below the crystal."], "on_the_method": {"known_error": "This sort of defect wasn't checked systematically, but donors' levels deeper than 0.1 eV were 0.3 eV from measured ones on average, and anion vacancies' 0.5 eV."}}, "run_times": {"this_property": ["Our DFT code, r²SCAN single point (8 atoms, 80 k-points): 5 s on 4 vCPUs (AMD EPYC).", "Our DFT code, HSE06 single point (8 atoms, 128 k-points): 41 s on 16 vCPUs (AMD EPYC).", "Our DFT code, r²SCAN single point with band energies (8 atoms, 225 k-points, bands at 4 k-points): 7 s on 4 vCPUs (AMD EPYC).", "Our DFT code, r²SCAN DFPT Γ-point phonons, permittivity and Born charges with their ground state (8 atoms, 216 k-points, further k-points of its own for the field's response): 83 s on 16 vCPUs (AMD EPYC).", "pydefect, finite-size charge corrections, 13 runs: 2 to 3 s each on 4 vCPUs (AMD EPYC), summing to 35 s.", "Its runs, timed or not, include those on the perfect crystal, and the semilocal search for the defect's structures."]}}